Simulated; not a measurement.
{"formula": "Cs2AgBiCl6", "space_group": "Fm-3m", "property": "Bader charges", "method": {"name": "r²SCAN+rVV10, with Bader's analysis of the density", "program": "our DFT code", "known_error": "In our tests on over 100 crystals, our DFT code's and VASP's mean charges of an element differed by 0.01 e in the median, and by about 0.3 e at most, in perchlorates, where our DFT code's match a calculation with all the electrons."}, "notes": ["A Bader charge is not an oxidation state: in a salt it's usually smaller, and in an alloy it also counts how the atoms share the space.", "Our own script averages the atoms' charges, and gives any maximum of the density on a bond between two like atoms of a non-metal or metalloid to those atoms.", "The values leave out spin–orbit coupling.", "The remaining notes are on the crystal's structure and ground state.", "r²SCAN+rVV10 puts Cu's and Ag's filled d levels too high, so such a compound's gap is typically 1 to 2 eV too narrow, and can close.", "With spin–orbit coupling a gap in r²SCAN+rVV10 is usually too narrow, so it needn't be nearer the real one than the gap without."], "structure": {"cell": {"a": 10.719}, "sites": [["Cs", "8c", 0.25, 0.25, 0.25], ["Ag", "4a", 0, 0, 0], ["Bi", "4b", 0.5, 0.5, 0.5], ["Cl", "24e", 0.2486, 0, 0]], "relaxed_in": "r²SCAN+rVV10", "starting_structure": "a measured one from the Crystallography Open Database"}, "values": {"mean_charges_e": {"Cs": 0.89, "Ag": 0.66, "Bi": 1.71, "Cl": -0.69}, "mean_basin_volumes_Å3": {"Cs": 39.2, "Ag": 18.0, "Bi": 19.8, "Cl": 31.9}}, "ground_state": {"method": "r²SCAN+rVV10", "program": "our DFT code", "energy_above_hull_meV_per_atom": 0, "magnetic_order": "none"}, "run_times": {"this_property": ["Our DFT code, r²SCAN+rVV10 single point with Bader charges (10 atoms, 5×5×5 k-mesh): 14 s on 4 vCPUs (AMD EPYC)."]}}